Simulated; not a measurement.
{"formula": "C13H15NO5S", "space_group": "P-1", "property": "effective masses", "method": {"name": "r²SCAN+rVV10 without spin–orbit coupling or phonons, as the bare bands' conductivity masses, averaged over each edge's carriers at 300 K", "program": "The DFT code and BoltzTraP2 26.3.1"}, "notes": ["A carrier's mass is the harmonic mean over directions.", "The distance to the next band is the least at one k-point, among the states within 0.1 eV of the edge.", "Coordinates of k are in the reciprocal axes of the conventional cell.", "The remaining notes are on the crystal's structure and ground state.", "In a crystal of molecules, the gap in r²SCAN+rVV10 was typically 35 to 45% narrower than by G₀W₀ in our tests."], "caution": "Some of these results are doubtful; see the notes after them.", "values": {"electron_mass_mₑ": 2.6, "electron_masses_by_direction_mₑ": {"at 11° from the normal to the bc plane": 1.2, "at 3° from c": 3.7, "at 2° from the normal to the ac plane": 38}, "electron_density_of_states_mass_mₑ": 3.6, "effective_density_of_conduction_states_at_300_K_per_cm3": 1.7e+20, "conduction_bottom_at": "zone-boundary point k = (0, 0.5, 0)", "distance_to_the_next_conduction_band_eV": 0.03, "hole_mass_mₑ": 5.9, "hole_masses_by_direction_mₑ": {"at 2° from [10−1]": 2.4, "at 18° from the normal to the ac plane": 18, "at 15° from [111]": 28}, "hole_density_of_states_mass_mₑ": 5.9, "effective_density_of_valence_states_at_300_K_per_cm3": 3.6e+20, "valence_top_at": "zone-boundary point k = (0, 0.5, 0)", "distance_to_the_next_valence_band_eV": 0.05}, "structure": {"cell": {"a": 7.815, "b": 8.059, "c": 10.562, "alpha": 90.55, "beta": 80.39, "gamma": 79.78}, "sites": [["C", "2i", 0.0149, 0.2543, 0.1883], ["C", "2i", 0.0489, 0.8798, 0.3247], ["C", "2i", 0.1373, 0.0051, 0.2804], ["C", "2i", 0.1255, 0.5938, 0.7686], ["C", "2i", 0.1374, 0.0878, 0.6097], ["C", "2i", 0.1776, 0.6134, 0.4157], ["C", "2i", 0.3204, 0.9703, 0.2146], ["C", "2i", 0.3183, 0.1066, 0.8887], ["C", "2i", 0.3836, 0.2152, 0.5447], ["C", "2i", 0.4013, 0.8083, 0.1635], ["C", "2i", 0.4242, 0.0956, 0.2064], ["C", "2i", 0.3974, 0.9429, 0.8449], ["C", "2i", 0.4201, 0.232, 0.8863], ["H", "2i", 0.0316, 0.8342, 0.8712], ["H", "2i", 0.074, 0.6583, 0.4969], ["H", "2i", 0.0804, 0.5077, 0.7068], ["H", "2i", 0.1337, 0.2901, 0.1338], ["H", "2i", 0.1561, 0.5262, 0.8532], ["H", "2i", 0.1842, 0.4793, 0.3964], ["H", "2i", 0.1778, 0.1367, 0.9253], ["H", "2i", 0.2452, 0.6311, 0.7173], ["H", "2i", 0.3021, 0.6371, 0.4395], ["H", "2i", 0.3197, 0.8437, 0.8505], ["H", "2i", 0.3652, 0.2228, 0.2413], ["H", "2i", 0.3639, 0.3588, 0.9245], ["H", "2i", 0.4112, 0.1576, 0.4482], ["H", "2i", 0.4114, 0.3428, 0.5432], ["H", "2i", 0.4633, 0.1373, 0.6047], ["O", "2i", 0.0589, 0.1684, 0.3023], ["O", "2i", 0.156, 0.7018, 0.0655], ["O", "2i", 0.1997, 0.2334, 0.5981], ["O", "2i", 0.2265, 0.9518, 0.573], ["O", "2i", 0.3592, 0.4929, 0.1672], ["N", "2i", 0.1323, 0.7082, 0.3037], ["S", "2i", 0.2618, 0.6615, 0.1639]], "relaxed_in": "r²SCAN+rVV10", "starting_structure": "a measured one from the Crystallography Open Database"}, "ground_state": {"method": "r²SCAN+rVV10", "program": "dft", "energy_above_hull_meV_per_atom": 257, "magnetic_order": "none"}, "notes_on_the_results": {"on_the_method": {"known_error": "We have no test on crystals of molecules or on bands as narrow as its holes', whose masses depend strongly on the functional, and whose real carriers often hop as small polarons."}}, "run_times": {"this_property": ["r²SCAN+rVV10 single point with band energies, 5 runs (70 atoms, 18 k-points): from 13 s (bands at 46 k-points) to 92 s (bands at 320 k-points) on 16 vCPUs, summing to 4.3 min.", "BoltzTraP2, band interpolation and Boltzmann transport (70 atoms, 6 bands, 492 irreducible k-points): 4 s on 4 vCPUs (AMD EPYC).", "Together these used 69 vCPU-minutes."]}}